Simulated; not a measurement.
{"formula": "KRhHF6", "space_group": "P1", "property": "electric field gradients and quadrupole couplings", "method": {"name": "r²SCAN", "program": "dft", "known_error": "In our tests on 74 crystals, none a known magnet or with a U, 83 quadrupole couplings lay typically 10% from the measured ones, but small ones can be far off, and in four salts with nearly degenerate d orbitals Fe's Mössbauer splittings were mostly 1.6 to 3 times too large."}, "notes": ["The gradients are for atoms at rest. Vzz is the tensor's principal value of largest size. A coupling is the size of eQVzz/h, for the isotope's tabulated quadrupole moment Q (Stone, IAEA, INDC(NDS)-0833, 2021). A site's number counts its element's sites in the structure's order.", "The gradients are those of the magnetic state, whose order, uneven filling of the orbitals or slight distortion can give a site a gradient or an asymmetry that the structure's symmetry forbids. Where it makes a site's atoms differ, the largest is given. An NQR line leaves out the hyperfine field of that order, which would split it.", "Our tests had no ²H.", "The remaining notes are on the crystal's structure and ground state.", "r²SCAN can choose the wrong magnetic order, or give one to a crystal that really has none."], "caution": "Some of these results are doubtful; see the notes after them.", "values": {"sites": {"K": {"Vzz_1e21_V_per_m2": -1.28, "asymmetry": 0.09, "Vzz_axis": "towards a neighbouring F", "isotope": "39K", "quadrupole_coupling_size_MHz": 1.87, "highest_NQR_line_MHz": 0.937}, "Rh": {"Vzz_1e21_V_per_m2": -18.6, "asymmetry": 0.54}, "H": {"Vzz_1e21_V_per_m2": 1.03, "asymmetry": 0.11, "isotope": "2H", "quadrupole_coupling_size_MHz": 0.071, "highest_NQR_line_MHz": 0.055}, "F1": {"Vzz_1e21_V_per_m2": 23.8, "asymmetry": 0.06}, "F2": {"Vzz_1e21_V_per_m2": 12.4, "asymmetry": 0.85}, "F3": {"Vzz_1e21_V_per_m2": 16.5, "asymmetry": 0.45}, "F4": {"Vzz_1e21_V_per_m2": 15.8, "asymmetry": 0.59}, "F5": {"Vzz_1e21_V_per_m2": 19.7, "asymmetry": 0.45}, "F6": {"Vzz_1e21_V_per_m2": 14.4, "asymmetry": 0.74}}}, "structure": {"cell": {"a": 4.731, "b": 5.086, "c": 5.281, "alpha": 78.22, "beta": 81.67, "gamma": 96.01}, "sites": [["K", "1a", 0, 0, 0], ["Rh", "1a", 0.5043, 0.542, 0.5454], ["H", "1a", 0.014, 0.3671, 0.3908], ["F", "1a", 0.197, 0.6168, 0.7793], ["F", "1a", 0.2165, 0.2659, 0.4701], ["F", "1a", 0.4219, 0.7782, 0.248], ["F", "1a", 0.5737, 0.2777, 0.8267], ["F", "1a", 0.756, 0.8236, 0.5984], ["F", "1a", 0.8404, 0.446, 0.3019]], "relaxed_in": "r²SCAN", "starting_structure": "a calculated one from the Alexandria database"}, "ground_state": {"method": "r²SCAN", "program": "dft", "energy_above_hull_meV_per_atom": 29, "magnetic_order": "ferromagnetic", "kind_of_order_is_decided_in_this_method": false}, "notes_on_the_results": {"notes": ["Where the asymmetry is near 1, Vzz's sign and axis say little.", "The remaining notes are on the crystal's structure and ground state.", "The crystal's relaxation moved far from the starting structure.", "The magnetic order is undecided, since the lowest states are too close to rank with confidence.", "Without a U, the gap in r²SCAN of a compound with moments on an open d shell can be several times too narrow.", "The ground state leaves out spin–orbit coupling, which is strong on Rh, and can change or remove the moments, and with them the order and any gap."]}, "run_times": {"this_property": ["r²SCAN single point with electric field gradients (9 atoms, 336 k-points, spin-polarised): 56 s on 16 vCPUs (Intel Xeon)."]}}